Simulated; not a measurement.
{"formula": "LiPaBr6", "space_group": "C2", "property": "refractive index and optical absorption", "method": {"name": "r²SCAN+rVV10 by independent particles, moved to HSE06's gap, without excitons, local fields, phonons or spin–orbit coupling", "program": "dft", "known_error": "In our tests on 54 crystals with direct gaps over 1.2 eV, it missed the refractive index measured below the gap by 3% on average, while Abbe numbers were about a quarter too high, and absorption near the edge was often only half the measured."}, "notes": ["If p, d or f levels of Pa form a band edge, spin–orbit coupling mixes them, which can brighten a weak or forbidden transition, though not one that parity forbids. r²SCAN+rVV10 misplaces the f levels of Pa, so the transitions from or to them are unreliable.", "The onsets share the error of HSE06's gap. In our three tests on gaps that end in an empty f level, HSE06 without spin–orbit coupling lay 0 to 1.1 eV above the measured optical gap.", "Coordinates of k are in the reciprocal axes of the conventional cell.", "The remaining notes are on the crystal's structure and ground state.", "Few compounds of Pa have been made, so a missing competing phase is likelier than usual.", "Where empty 5f levels set the gap, that in r²SCAN+rVV10 can be far narrower than a hybrid functional's, and we haven't tested it against measurement.", "With spin–orbit coupling a gap in r²SCAN+rVV10 is usually too narrow, so it needn't be nearer the real one than the gap without."], "caution": "Some of these results are doubtful; see the notes after them.", "values": {"refractive_index_at_long_wavelengths": 1.97, "electronic_permittivity": 3.87, "refractive_index_at_589_nm": 2.05, "refractive_index_at_589_nm_by_polarisation": {"at 4° from a": 2.03, "along b": 2.05, "nearly perpendicular to the ab plane": 2.06}, "birefringence_at_long_wavelengths": 0.024, "birefringence_at_589_nm": 0.03, "abbe_number": 15, "onset_of_direct_absorption_at_1_per_μm_eV": 3.57, "onset_above_band_gap_eV": 0.29, "onset_of_direct_absorption_at_10_per_μm_eV": 3.68, "direct_absorption_at_589_nm_per_μm": 0, "efficiency_of_an_ideal_solar_cell_0.5_μm_thick_by_direct_absorption_percent": 1.1}, "structure": {"cell": {"a": 6.79, "b": 11.656, "c": 6.761, "beta": 110.17}, "sites": [["Li", "2a", 0, 0, 0], ["Pa", "2b", 0, 0.1599, 0.5], ["Br", "4c", 0.2376, 0.9941, 0.7563], ["Br", "4c", 0.2457, 0.3214, 0.7505], ["Br", "4c", 0.2478, 0.1545, 0.2599]], "relaxed_in": "r²SCAN+rVV10", "starting_structure": "a guess, made by putting other elements into another crystal's structure, and relaxing or resizing it with learned potentials"}, "ground_state": {"method": "r²SCAN+rVV10", "program": "dft", "energy_above_hull_meV_per_atom": 0, "magnetic_order": "none"}, "notes_on_the_results": {"notes": ["Every transition is moved up by 1.18 eV, which makes the least direct gap 3.30 eV, as in HSE06. The band gap in HSE06 is 3.28 eV, and without phonons nothing is absorbed between the two.", "The transition across r²SCAN+rVV10's least direct gap, at the zone-boundary point k = (0, 1, 0), is forbidden or nearly so: its Kane energy 2|p|²/m is under 0.01 eV. No transition at that point up to 3.0 eV higher has a mean Kane energy of 1 eV.", "The polarisations' onsets lie close together: their spread, from where one reaches 1 per μm to where all do, is 0.03 eV.", "Up to 10 eV, the mean ε₂, smoothed by 0.1 eV, has peaks of 3.5 at 3.9 eV and 7.5 at 6.8 eV.", "Spin–orbit coupling, which is left out, narrows the least direct gap by 0.20 eV, and may move the onsets by as much.", "The remaining notes are on the crystal's structure and ground state.", "The crystal's relaxation moved far from the starting structure.", "The crystal's strongest bonds, judged by their lengths, formed chains before its relaxation, and now form a three-dimensional network."]}, "run_times": {"this_property": ["HSE06 single point with band energies (8 atoms, 36 k-points, bands at 5 k-points): 2.0 min on 16 vCPUs (Intel Xeon).", "r²SCAN+rVV10 single point with independent-particle optics (8 atoms, 64 k-points, 86 bands, k·p interpolation between the k-points): 68 s on 4 vCPUs (Intel Xeon).", "r²SCAN+rVV10 single point with independent-particle optics (8 atoms, 64 k-points, 1 k-point for the optics, 28 empty bands): 55 s on 4 vCPUs (Intel Xeon).", "Together these used 40 vCPU-minutes."]}}